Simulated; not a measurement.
{"formula": "CoHfTe2", "space_group": "Cmce", "property": "electric field gradients and quadrupole couplings", "method": {"name": "r²SCAN+rVV10", "program": "dft", "known_error": "In our tests on 74 crystals, none a known magnet or with a U, 83 quadrupole couplings lay typically 10% from the measured ones, but small ones can be far off, and in four salts with nearly degenerate d orbitals Fe's Mössbauer splittings were mostly 1.6 to 3 times too large."}, "notes": ["The gradients are for atoms at rest. Vzz is the tensor's principal value of largest size. A coupling is the size of eQVzz/h, for the isotope's tabulated quadrupole moment Q (Stone, IAEA, INDC(NDS)-0833, 2021). A site's number counts its element's sites in the structure's order.", "Spin–orbit coupling is left out, which can move the gradients at and beside Hf and Te. In our tests it moved some heavy elements' by next to nothing, and Bi's in Bi₂Se₃ by over half.", "The gradients are those of the magnetic state, whose order, uneven filling of the orbitals or slight distortion can give a site a gradient or an asymmetry that the structure's symmetry forbids. Where it makes a site's atoms differ, the largest is given. An NQR line leaves out the hyperfine field of that order, which would split it.", "The remaining notes are on the crystal's structure and ground state.", "r²SCAN+rVV10 can give a metal moments that are too large, or that the real one lacks, and can choose the wrong order.", "r²SCAN puts the magnetic metals Cr, Fe and Co too low in energy beside many of their compounds, so this crystal's energy above the hull may be too high."], "caution": "Some of these results are doubtful; see the notes after them.", "structure": {"cell": {"a": 7.955, "b": 14.804, "c": 6.539}, "sites": [["Co", "8f", 0, 0.0586, 0.1541], ["Hf", "8d", 0.2896, 0, 0], ["Te", "8e", 0.25, 0.1608, 0.25], ["Te", "8f", 0, 0.1091, 0.7695]], "relaxed_in": "r²SCAN+rVV10", "starting_structure": "a calculated one from the Alexandria database"}, "values": {"sites": {"Co": {"Vzz_1e21_V_per_m2": 6.2, "asymmetry": 0.61, "Vzz_axis": "towards a neighbouring Te", "isotope": "59Co", "quadrupole_coupling_size_MHz": 62.9, "highest_NQR_line_MHz": 13.0}, "Hf": {"Vzz_1e21_V_per_m2": 24.0, "asymmetry": 0.25, "isotope": "177Hf", "quadrupole_coupling_size_MHz": 1953, "highest_NQR_line_MHz": 416}, "Te1": {"Vzz_1e21_V_per_m2": 14.9, "asymmetry": 0.3}, "Te2": {"Vzz_1e21_V_per_m2": 8.63, "asymmetry": 1.0}}}, "ground_state": {"method": "r²SCAN+rVV10", "program": "dft", "energy_above_hull_meV_per_atom": 146, "magnetic_order": "antiferromagnetic", "kind_of_order_is_decided_in_this_method": false}, "notes_on_the_results": {"notes": ["By Löwdin's projections, Co's d orbitals hold 7.94 electrons, and dxy + dx²−y² − (dxz + dyz)/2 − dz² is +0.13, with z along the axis of Vzz. These counts move charge from anions to cations, so they compare only between sites with like neighbours, and to about 0.03 electron. A positive imbalance makes Vzz more positive, but uneven p orbitals, which aren't counted, often outweigh it.", "At Hf, Te1 and Te2, a coarser mesh of k-points may change the gradient by up to a quarter, or by 0.04 × 10²¹ V/m² where it is small.", "Where the asymmetry is near 1, Vzz's sign and axis say little.", "The remaining notes are on the crystal's structure and ground state.", "The magnetic order is undecided, since the lowest states are too close to rank with confidence."]}, "run_times": {"this_property": ["r²SCAN+rVV10 single point with electric field gradients, 2 runs (32 atoms, spin-polarised): 4.1 min (80 k-points) and 4.9 min (144 k-points) on 16 vCPUs (Intel Xeon).", "r²SCAN+rVV10 single point (32 atoms, 120 k-points, spin-polarised): 6.5 min on 16 vCPUs (Intel Xeon).", "Together these used 4.2 vCPU-hours."]}}